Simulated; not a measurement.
{"formula": "PdGeTe3", "space_group": "C2/m", "property": "band gap", "method": {"name": "HSE06, without phonons or spin–orbit coupling, but for the values that name the coupling", "program": "dft", "known_error": "In our tests on nine compounds of Pd, Pt or Ir without moments, none an oxide, fluoride or chloride, HSE06 missed the measured gap by 0.3 eV on average, either way."}, "notes": ["HSE06's band edges were sought on its k-mesh, at points where the ground state's bands lie at or near their edges, and where its own levels pointed to a narrower gap. So a place that symmetry doesn't fix is usually taken from those bands, and is only rough.", "The change that spin–orbit coupling makes to the gap is from HSE06 made self-consistent with it.", "Coordinates of k are in the reciprocal axes of the conventional cell."], "values": {"band_gap_eV": 0.66, "gap_type": "indirect, but nearly direct", "valence_top_at": "near k = (0.15, 0, 0.39)", "conduction_bottom_at": "near k = (0.15, 0, 0.48)", "least_direct_gap_eV": 0.68, "least_direct_gap_at": "zone-boundary point k = (0, 0, 0.5)", "band_gap_with_spin_orbit_eV": 0.53, "gap_type_with_spin_orbit": "indirect", "least_direct_gap_with_spin_orbit_eV": 0.73}, "structure": {"cell": {"a": 15.896, "b": 3.938, "c": 9.959, "beta": 104.41}, "sites": [["Pd", "4i", 0.1203, 0, 0.4692], ["Ge", "4i", 0.4112, 0, 0.1941], ["Te", "4i", 0.1322, 0, 0.979], ["Te", "4i", 0.3097, 0, 0.3639], ["Te", "4i", 0.4207, 0, 0.7083]], "relaxed_in": "r²SCAN+rVV10", "starting_structure": "a calculated one from the Open Quantum Materials Database"}, "ground_state": {"method": "r²SCAN+rVV10", "program": "dft", "energy_above_hull_meV_per_atom": 82, "band_gap_eV": 0.28, "band_gap_with_spin_orbit_eV": 0.32, "magnetic_order": "none"}, "notes_on_the_results": {"notes": ["At their nearest, the two edges' k-points lie 0.05 Å⁻¹ apart.", "The coupling changes the ground state's gap by at most a third, and on average narrows its direct gaps by under a third of the least one, so the bands are taken not to be inverted by it."]}, "run_times": {"this_property": ["HSE06 single point with band energies, 6 runs (10 atoms): from 13 s (15 k-points, bands at 5 k-points) to 50 s (36 k-points, bands at 5 k-points) on 16 vCPUs, summing to 2.8 min.", "HSE06 single point, 3 runs (10 atoms): from 6 s (15 k-points) to 47 s (60 k-points) on 16 vCPUs, summing to 72 s.", "HSE06+SOC single point with band energies, 2 runs (10 atoms, 36 k-points): 3.0 min (bands at 4 k-points) and 3.6 min (bands at 5 k-points) on 32 vCPUs (Intel Xeon).", "Together these used 4.6 vCPU-hours."]}}